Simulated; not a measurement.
{"formula": "BaYAgSe2S", "space_group": "Cmcm", "property": "effective masses", "method": {"name": "r²SCAN+rVV10 without spin–orbit coupling or phonons, as the bare bands' conductivity masses, averaged over each edge's carriers at 300 K", "program": "The DFT code and BoltzTraP2 26.3.1", "known_error": "In our tests against HSE06 with spin–orbit coupling, r²SCAN's mean masses were 8% off for the electrons of 12 semiconductors and 13% off for the holes of nine, which were mostly too light."}, "notes": ["A carrier's mass is the harmonic mean over directions.", "The distance to the next band is the least at one k-point, among the states within 0.1 eV of the edge.", "Coordinates of k are in the reciprocal axes of the conventional cell.", "The remaining notes are on the crystal's structure and ground state.", "r²SCAN+rVV10 puts Cu's and Ag's filled d levels too high, so such a compound's gap is typically 0.6 to 1.1 eV too narrow, and can close."], "structure": {"cell": {"a": 4.218, "b": 13.945, "c": 10.44}, "sites": [["Ag", "4c", 0, 0.4714, 0.25], ["Ba", "4c", 0, 0.7413, 0.25], ["Y", "4a", 0, 0, 0], ["Se", "8f", 0, 0.361, 0.0488], ["S", "4c", 0, 0.0733, 0.25]], "relaxed_in": "r²SCAN+rVV10", "starting_structure": "a calculated one from the Open Quantum Materials Database"}, "values": {"electron_mass_mₑ": 0.62, "electron_masses_by_direction_mₑ": {"along a": 0.39, "along b": 0.79, "along c": 0.99}, "electron_density_of_states_mass_mₑ": 0.66, "effective_density_of_conduction_states_at_300_K_per_cm3": 1.3e+19, "conduction_bottom_at": "zone-boundary point k = (0, 1, 0)", "distance_to_the_next_conduction_band_eV": 0.36, "hole_mass_mₑ": 0.68, "hole_masses_by_direction_mₑ": {"along a": 0.39, "along b": 0.94, "along c": 1.3}, "hole_density_of_states_mass_mₑ": 0.72, "effective_density_of_valence_states_at_300_K_per_cm3": 1.5e+19, "valence_top_at": "Γ", "distance_to_the_next_valence_band_eV": 0.05}, "ground_state": {"method": "r²SCAN+rVV10", "program": "dft", "energy_above_hull_meV_per_atom": 0, "magnetic_order": "none"}, "run_times": {"this_property": ["r²SCAN+rVV10 single point with band energies, 6 runs (12 atoms, 48 k-points): from 8 s (bands at 42 k-points) to 23 s (bands at 247 k-points) on 16 vCPUs (AMD EPYC), summing to 1.7 min.", "BoltzTraP2, band interpolation and Boltzmann transport (12 atoms, 6 bands, 495 irreducible k-points): 10 s on 4 vCPUs (AMD EPYC).", "Together these used 27 vCPU-minutes."]}}